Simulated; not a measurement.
{"formula": "Al4SiC4", "space_group": "P6_3mc", "property": "barrier to an ion's migration", "of": {"ion": "Al", "charge": 3, "mechanism": "vacancy", "path": "the easiest"}, "method": {"name": "r²SCAN in a supercell, on paths from nudged elastic bands in the learned potential PET-MAD", "program": "The DFT code, with UPET 0.3.1 and ASE 3.30 for the paths"}, "notes": ["The barrier is the least energy, above the lowest form of one isolated vacancy, at which the hops that were found join into an endless path. The energy to make the vacancy, its binding to other defects, and zero-point motion are left out.", "The supercell has 126 atoms and repeats every 8.7 Å, with the crystal's lattice held. The vacancy is made by removing Al³⁺, against a uniform background charge, so no polaron goes with it. A real vacancy may take a lower charge than that.", "The potential's own figures and the size corrections come from structures that the learned potential PET-MAD relaxed and DFT didn't. The potential was trained on r²SCAN, and has no notion of charge.", "Each energy has its own size correction, for the strain between the defect and its periodic copies, which the potential finds in a cell of 252 atoms. The nearest copies lie hardly farther off in the larger cell, so it shows only part of the strain. By a sum over point charges, the charge's interaction with its copies makes the barrier too high by about 2.8 eV divided by the static permittivity, which wasn't calculated.", "An element's sites are numbered in the order in which the structure lists them.", "The search follows a limited number of forms and hops, and can miss a lower path.", "Fixed settings of the search for hops, unless a run says otherwise: BFGS relaxes the defect's forms to 0.015 eV/Å or for 150 steps, whichever comes first. Each hop is first relaxed halfway along, in up to 5 of the roomiest ways past the atoms in between. Only hops that may bear on a barrier, and a few more, get a band, by one of those ways. Another way gets one only if its middle lies below that band's top, so a lower way can be missed. A band starts with 5 to 9 images between its ends, and has springs of 1 eV/Å² and the improved tangent. FIRE moves it to 0.3 eV/Å or for 25 steps, and then, with its top image climbing and looser limits for the others, to 0.04 eV/Å or for 80 steps. A band that passes a resting place is split there. A top image that hasn't settled is then moved on its own, by BFGS. A hop is given up if its ends relax to other places, if over 0.12 eV/Å is left on its top image, or if an atom jumps over 2.2 Å between images. In a larger cell BFGS relaxes each form and saddle to 0.01 eV/Å or for 110 steps, with a saddle kept from moving along its band. Any band still running 120 minutes into the search is stopped, and so is any relaxation at 180 minutes.", "Fixed settings of DFT's correction of a hop: it takes up to 10 quasi-Newton steps, which start from the potential's force constants and move no atom over 0.2 Å. They end once the next is predicted to change the energy by under 0.02 eV, or 0.06 after the last that is allowed, and that change is added. A saddle whose first forces reach 0.15 eV/Å (rms) is also tested by a step off it, if any step is left.", "The remaining notes are on the crystal's structure and ground state.", "The gap in r²SCAN is typically 20 to 30% too narrow, by our tests."], "caution": "The crystal's structure or ground state is in some doubt; see the notes after the results.", "structure": {"cell": {"a": 3.276, "c": 21.689}, "sites": [["Al", "2a", 0, 0, 0], ["Al", "2b", "1/3", "2/3", 0.0849], ["Al", "2b", "1/3", "2/3", 0.3035], ["Al", "2b", "1/3", "2/3", 0.8956], ["Si", "2a", 0, 0, 0.1858], ["C", "2a", 0, 0, 0.1], ["C", "2a", 0, 0, 0.3488], ["C", "2b", "1/3", "2/3", 0.2132], ["C", "2b", "1/3", "2/3", 0.9836]], "relaxed_in": "r²SCAN", "starting_structure": "a measured one from the Crystallography Open Database"}, "values": {"barrier_eV": 1.31, "path_crosses_the_crystal": "in the ab plane", "hops_calculated_in_DFT": [{"between": "Al4 and Al4", "length_Å": 3.28, "direction": "along a", "saddle_above_the_lowest_form_eV": 1.31}], "neighbours_of_the_moving_ion": {"at_the_limiting_saddle": "2 C at 1.91 to 1.98 Å, 1 more C at 2.33 Å and 4 Al at 2.50 to 2.82 Å", "nearest_other_atom_there": "C at 2.63 Å", "nearest_C_there_had_they_not_moved": "1.88 Å", "nearest_C_when_it_is_on_its_lattice_site": "4 at 1.91 to 2.15 Å"}, "size_correction_in_the_barrier_eV": -0.01, "by_the_learned_potential_alone": {"barrier_eV": 1.31, "energies_along_the_limiting_hop_without_size_correction_eV": [0.29, 0.83, 1.33, 1.17, 1.12, 1.21, 1.33, 0.67, 0.29], "limiting_hop_bows_by_Å": 0.6}}, "ground_state": {"method": "r²SCAN", "program": "dft", "energy_above_hull_meV_per_atom": 51, "magnetic_order": "none"}, "notes_on_the_results": {"notes": ["As the potential relaxes it, without DFT, the vacancy is lowest at Al3. It is 0.29 eV higher at Al4, 2.52 eV higher at Al2 and 2.65 eV higher at Al1.", "In the potential, and before any correction for the cell's size, the limiting hop has a resting place on the way, 0.21 eV below the saddle.", "On the potential's vacancy and saddle, r²SCAN found forces of 0.20 eV/Å (rms). Relaxing them in r²SCAN moved atoms by up to 0.18 Å. That took 2 steps for the vacancy and 1 step for the saddle.", "Of 14 candidate hops, the potential has a finished band for 2. With no correction for the cell's size, it has the limiting hop's top at 1.33 eV. The lowest hop that this calculation left to the potential is one from Al3 to Al3, of 3.28 Å along a, with its top at 1.60 eV. Those with no finished band include one from Al3 to Al4, of 2.75 Å, whose roughly relaxed middle lies at 2.31 eV.", "No barrier is given for all three directions, since the search in the learned potential found no path in all three directions among the hops of up to 6.2 Å that it screened. It dropped 6 of those, for lying over about 5 eV halfway or for sliding to another resting place. Longer hops weren't tried.", "In the supercell the potential has 1.33 eV for the saddle that limits its own easiest path, and on the same structures, with no atom moved, a second potential, PET-OMat, has 1.28 eV.", "The remaining notes are on the crystal's structure and ground state.", "Learned potentials relaxed some other structures of this formula and put them higher, and DFT didn't calculate them, so one may still be lower."]}, "run_times": {"this_property": ["The learned potential PET-MAD, relaxations and nudged elastic bands for a vacancy's hops, then single points of the smaller cell in PET-OMat (125 atoms, at least 2 paths, minima and saddles relaxed again with 251 atoms): 19 min on 16 vCPUs (AMD EPYC).", "The learned potential PET-MAD, finite-difference Hessian to precondition DFT's steps, 2 runs (125 atoms): 3.8 to 4.1 min each on 4 vCPUs (AMD EPYC).", "r²SCAN single point, 5 runs (125 atoms, 1 k-point, charged cell): 26 to 31 s each on 4 vCPUs (AMD EPYC), summing to 2.4 min.", "Together these used 5.7 vCPU-hours."]}}